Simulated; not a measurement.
{"formula": "PbZrO3", "space_group": "Pbam", "property": "surface energy and band edges", "of": {"face": "(0 0 1)", "terminations": ["Pb2O2, with O at 1.67 Å beneath it as cut", "O, with O at 0.23 Å and 2 Zr at 0.38 Å beneath it as cut"]}, "method": {"name": "r²SCAN on a slab, with HSE06 for the band edges that are marked so", "program": "dft", "known_error": "In our tests on ten faces, ionisation energies were on average 0.4 eV off in HSE06 and 0.8 in r²SCAN, and up to 1.1 and 1.7 too low (MgO), and seven faces' affinities 0.3 and 0.4 eV off on average, and up to 0.9 and 1.2; the surface energy is untested."}, "notes": ["The cut breaks 11.4 Pb–O (2.50 to 2.84 Å) and 5.7 Zr–O (2.10 Å) bonds per nm², besides 5.7 Pb–O (3.00 Å) contacts, for the two new faces together.", "The slab's two sides differ, so its energy and stress are their means, and any pair of numbers is in the order of the terminations.", "The slab is bare and stoichiometric. A learned potential (PET-OMat) chose its cut and starting positions, from which r²SCAN relaxed it, with its middle held. A reconstruction may have been missed.", "The remaining notes are on the crystal's structure and ground state.", "The gap in r²SCAN is typically 20 to 30% too narrow, by our tests.", "With spin–orbit coupling a gap in r²SCAN is usually too narrow, so it needn't be nearer the real one than the gap without."], "caution": "The crystal's structure or ground state is in some doubt; see the notes after the results.", "structure": {"cell": {"a": 5.915, "b": 11.827, "c": 8.219}, "sites": [["Pb", "4g", 0.2032, 0.1298, 0], ["Pb", "4h", 0.1942, 0.1237, 0.5], ["Zr", "8i", 0.2398, 0.376, 0.2504], ["O", "4e", 0, 0, 0.2966], ["O", "4f", 0, 0.5, 0.2691], ["O", "4g", 0.1987, 0.9036, 0], ["O", "4h", 0.2235, 0.8446, 0.5], ["O", "8i", 0.0326, 0.2383, 0.2201]], "relaxed_in": "r²SCAN", "starting_structure": "a measured one from the Crystallography Open Database", "slab": {"atoms": 120, "thickness_A": 24.7, "surface_cell": {"a": 5.92, "b": 11.83, "gamma": 90.0}}}, "values": {"mean_surface_energy_J_per_m2": 0.84, "ionisation_energy_eV": [5.15, 5.3], "electron_affinity_eV": [1.89, 2.04], "ionisation_energy_hse06_eV": [5.52, 5.68], "electron_affinity_hse06_eV": [1.67, 1.84], "mean_tensile_surface_stress_averaged_over_directions_N_per_m": 1.2, "outer_atoms_move_out_from_slab_middle_A": [{"Pb": -0.04, "O": -0.06}, {"O": -0.07}]}, "ground_state": {"method": "r²SCAN", "program": "dft", "energy_above_hull_meV_per_atom": 34, "magnetic_order": "none"}, "notes_on_the_results": {"notes": ["The values leave out spin–orbit coupling, which takes the crystal's gap from 3.26 to 2.96 eV, and can move both band edges.", "Another cut of this face gives 0.83 J/m², as the mean of its two sides.", "The remaining notes are on the crystal's structure and ground state.", "The ground state's band edges weren't searched for again with spin–orbit coupling, so its gap with that may be too wide."]}, "run_times": {"this_property": ["The learned potential PET-OMat, first guess at the structure, which DFT may not use (40 atoms): 10 s on 4 vCPUs (AMD EPYC).", "The learned potential PET-OMat, screening and relaxations of candidate slabs, 4 runs: from 2.4 min (at most 128 atoms, 1 face) to 8.7 min (at most 128 atoms, 12 faces) on 16 vCPUs (AMD EPYC), summing to 19 min.", "r²SCAN single point, 16 runs: from 10 s (40 atoms, 6 k-points, cell with vacuum) to 4.3 min (120 atoms, 8 k-points, cell with vacuum) on 16 vCPUs, summing to 24 min.", "r²SCAN single point, 4 runs (40 atoms): from 25 s (24 k-points) to 73 s (12 k-points, cell with vacuum) on 4 vCPUs (AMD EPYC), summing to 3.0 min.", "r²SCAN relaxation in a fixed cell, 10 runs (6 k-points, cell with vacuum): from 69 s (40 atoms, 6 steps) to 14 min (120 atoms, 11 steps) on 16 vCPUs, summing to 77 min.", "r²SCAN single point with band energies, 5 runs (cell with vacuum): from 3.4 min (80 atoms, 12 k-points, bands at 29 k-points) to 16 min (120 atoms, 8 k-points, bands at 18 k-points) on 16 vCPUs, summing to 43 min.", "r²SCAN single point with band energies (40 atoms, 18 k-points, bands at 1 k-point): 32 s on 4 vCPUs (AMD EPYC).", "HSE06 single point with band energies (40 atoms, 18 k-points, bands at 1 k-point): 3.2 min on 32 vCPUs (AMD EPYC).", "HSE06 single point, 4 runs (6 k-points, cell with vacuum): from 7.8 min (40 atoms) to 3.3 h (80 atoms) on 16 vCPUs, summing to 6.4 h.", "HSE06 single point (80 atoms, 3 k-points, cell with vacuum): 14 min on 32 vCPUs (AMD EPYC).", "Together these used 156 vCPU-hours.", "These runs were for 5 cuts of its faces together."]}}